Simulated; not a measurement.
{"formula": "SnNb2O6", "space_group": "C2/c", "property": "relaxed structure and ground state", "method": {"name": "vdW-DF2", "program": "VASP 6.6.1", "in_general": "The crystal is relaxed with density functional theory in VASP, a plane-wave PAW code, using vdW-DF2, a nonlocal van der Waals functional, with spin. DFT starts from a learned potential's guess (PET-MAD or PET-OMat) where that lies near the starting structure, and from the starting structure too where the guess goes far. A few collinear magnetic orders are tried wherever a moment survives, and the relaxation keeps the starting symmetry unless such an order lowers it. All this is at 0 K, for perfectly ordered crystals, without zero-point energy, spin–orbit coupling or a Hubbard U. VASP gives the energies, forces and stresses, and our own optimiser moves the atoms and the cell, with the stress corrected for the finite cutoff."}, "values": {"volume_Å3_per_atom": 14.1, "density_g_per_cm3": 5.24, "formation_energy_eV_per_atom": -2.727, "band_gap_eV": 2.15, "least_direct_gap_eV": 2.22, "magnetic_order": "none"}, "structure": {"cell": {"a": 17.61, "b": 4.999, "c": 5.769, "beta": 91.89}, "sites": [["Sn", "4e", 0, 0.2271, 0.25], ["Nb", "8f", 0.1706, 0.2429, 0.6752], ["O", "8f", 0.074, 0.0857, 0.5983], ["O", "8f", 0.1437, 0.4634, 0.9208], ["O", "8f", 0.2191, 0.0551, 0.3525]], "relaxed_in": "vdW-DF2", "starting_structure": "a measured one from the Crystallography Open Database", "before_relaxation": {"space_group": "C2/c", "cell": {"a": 17.093, "b": 4.877, "c": 5.558, "beta": 90.85}, "sites": [["Sn", "4e", 0, 0.2405, 0.25], ["Nb", "8f", 0.1699, 0.2419, 0.6723], ["O", "8f", 0.0731, 0.0799, 0.5987], ["O", "8f", 0.1426, 0.4581, 0.9308], ["O", "8f", 0.2192, 0.0632, 0.3527]]}}, "measured": ["Measured at an unlisted temperature: a = 17.093 Å, b = 4.877 Å, c = 5.558 Å and β = 90.85° (Ercit and Černý, The Canadian Mineralogist 26, 899, 1988; COD 9004194). The relaxed volume is 9.6% larger. In the measured cell, the relaxed fractional coordinates put every atom within 0.07 Å of its measured place."], "notes_on_the_results": {"notes": ["Relaxed SnNb₂O₆: space group C2/c, 18 atoms in the primitive cell, 14.10 Å³ per atom, 5.24 g/cm³", "Neighbours: Sn has 4 O (2 at 2.23 and 2 at 2.46 Å) [SnO₄, all to one side, with angles of 77, 80, 91 and 147°]. Nb has 6 O at 1.87 to 2.28 Å [NbO₆ octahedron, uneven bonds, angles 77 to 100°]. O1 has 1 Nb at 1.91 Å and 2 Sn at 2.23 and 2.46 Å. O2 has 2 Nb at 1.87 and 2.12 Å (151° apart). O3 has 3 Nb (1 at 1.98, 1 at 2.20 and 1 at 2.28 Å). The shortest Nb–Nb distance is 3.51 Å, Sn–Sn 3.67 Å and Sn–Nb 3.82 Å.", "Formation energy: −2.727 eV per atom, from grey Sn (space group Fd-3m), bcc Nb (space group Im-3m) and O₂ molecules.", "Magnetism: no moments survive from a start with parallel spins.", "Band gap (vdW-DF2): 2.15 eV, indirect, from the zone-boundary point k = (1, 0, 0) to a point near k = (0.99, 0.27, −0.15). The least direct gap is 2.22 eV, at a point near k = (0.97, 0.23, 0.07). Here k is in the reciprocal axes of the conventional cell."]}, "run_times": {"this_calculation": ["VASP, vdW-DF2 single point, 2 runs (18 atoms): 1.7 min (25 k-points, spin-polarised, light settings) and 3.0 min (100 k-points) on 32 vCPUs.", "The learned potential PET-OMat, finite-difference Hessian to precondition DFT's relaxation (18 atoms): 13 s on 4 vCPUs (Intel Xeon).", "VASP, vdW-DF2 relaxation (18 atoms, 25 k-points, 5 steps): 4.6 min on 32 vCPUs (AMD EPYC).", "VASP, vdW-DF2 single point with band energies (18 atoms, 36 k-points, bands at 123 k-points): 4.6 min on 32 vCPUs (Intel Xeon).", "Together these used 7.5 vCPU-hours."]}}